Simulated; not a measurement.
{"series": "The resistance of grain boundaries in Ta (bcc): the misorientation of the (114) twin, on other planes through [1-10]", "what_changes": "the plane's inclination to (114). A member keeps its usual name, which may be another description of the same boundary.", "about": "These values are gathered from the members' own records, and the series may have further members that aren't given here. A pair of members is compared in the methods that have both. The methods disagree on it if two put it in opposite orders, each by more than any stated margin, and it's otherwise too close to tell if one is within that margin. Signs are counted likewise. A percentage is null where the mean size is within the margin. Agreement between methods doesn't show that they're right.", "quantities": [{"quantity": "the specific resistance at 300 K, in fΩ m²", "methods_and_checks": [{"for": ["Σ9 (114)[1-10] symmetric tilt boundary, at 0.0°", "Σ9 (111)/(-1-15)[1-10] asymmetric tilt boundary, at 35.3°", "Σ9 (552)/(-1-12)[1-10] asymmetric tilt boundary, at 54.7°", "Σ9 (110)/(-7-78)[1-10] asymmetric tilt boundary, at 70.5°", "Σ9 (221)[1-10] symmetric tilt boundary, at 90.0°"], "about": "Landauer transmission from plane-wave DFT, in r²SCAN, PBEsol, LAK (the meta-GGA of Lebeda, Aschebrock and Kümmel) and PBEsol+SOC (with spin–orbit coupling), across one flat, ordered boundary that r²SCAN relaxed from potentials' proposals. The resistance leaves out the perfect crystals' ballistic one. This method missed its lab check. As a share of what measured polycrystals show for each boundary crossed, which is itself uncertain by up to twofold, the median resistance of clean coincidence boundaries was about 90% in Al, 20% in Cu and 20% in Ni. Against less certain measurements it was about 50% in Au and 80% in Mo. Aluminium's coherent twin resisted 9 times as much as in its one measurement, in each of two programs. Earlier studies by this method missed too, as real boundaries in bulk metals resisted more than the calculated ones."}, {"for": ["Σ9 (7 7 10)/(-1 -1 14)[1-10] asymmetric tilt boundary, at 25.2°"], "about": "Landauer transmission from plane-wave DFT, in r²SCAN, PBEsol and LAK (the meta-GGA of Lebeda, Aschebrock and Kümmel), across one flat, ordered boundary that r²SCAN relaxed from potentials' proposals. The resistance leaves out the perfect crystals' ballistic one. This method missed its lab check. As a share of what measured polycrystals show for each boundary crossed, which is itself uncertain by up to twofold, the median resistance of clean coincidence boundaries was about 90% in Al, 20% in Cu and 20% in Ni. Against less certain measurements it was about 50% in Au and 80% in Mo. Aluminium's coherent twin resisted 9 times as much as in its one measurement, in each of two programs. Earlier studies by this method missed too, as real boundaries in bulk metals resisted more than the calculated ones."}], "members": [{"member": "Σ9 (114)[1-10] symmetric tilt boundary, at 0.0°", "note": "Its disturbed atoms lie in separate layers, or spread over more than 9 Å, so it may include a fault beside the named boundary, and its values are those of the whole. The bicrystal in which it was searched was distorted even in its grains' middles, so thicker grains may have another form.", "r²SCAN": 1.25, "PBEsol": 1.18, "LAK": 1.37, "PBEsol+SOC": 1.19}, {"member": "Σ9 (7 7 10)/(-1 -1 14)[1-10] asymmetric tilt boundary, at 25.2°", "note": "Its disturbed atoms lie in separate layers, or spread over more than 9 Å, so it may include a fault beside the named boundary, and its values are those of the whole. The bicrystal in which it was searched was distorted even in its grains' middles, so thicker grains may have another form. In the transmission's longer slab r²SCAN leaves a force of 0.11 eV/Å on a relaxed atom.", "r²SCAN": 1.26, "PBEsol": 1.15, "LAK": 1.43}, {"member": "Σ9 (111)/(-1-15)[1-10] asymmetric tilt boundary, at 35.3°", "note": "The bicrystal in which it was searched was distorted even in its grains' middles, so thicker grains may have another form. In the transmission's longer slab r²SCAN leaves a force of 0.12 eV/Å on a relaxed atom.", "r²SCAN": 1.1, "PBEsol": 1.01, "LAK": 1.24, "PBEsol+SOC": 1.03}, {"member": "Σ9 (552)/(-1-12)[1-10] asymmetric tilt boundary, at 54.7°", "note": "The bicrystal in which it was searched was distorted even in its grains' middles, so thicker grains may have another form. In the transmission's longer slab r²SCAN leaves a force of 0.10 eV/Å on a relaxed atom.", "r²SCAN": 1.2, "PBEsol": 1.1, "LAK": 1.34, "PBEsol+SOC": 1.11}, {"member": "Σ9 (110)/(-7-78)[1-10] asymmetric tilt boundary, at 70.5°", "note": "The bicrystal in which it was searched was distorted even in its grains' middles, so thicker grains may have another form. In the transmission's longer slab r²SCAN leaves a force of 0.17 eV/Å on a relaxed atom.", "r²SCAN": 1.15, "PBEsol": 1.07, "LAK": 1.29, "PBEsol+SOC": 1.08}, {"member": "Σ9 (221)[1-10] symmetric tilt boundary, at 90.0°", "note": "In the transmission's longer slab r²SCAN leaves a force of 0.12 eV/Å on a relaxed atom.", "r²SCAN": 1.05, "PBEsol": 0.974, "LAK": 1.18, "PBEsol+SOC": 0.987}], "agreement": {"margin": 0.02, "all methods": {"on_each_member's_sign": {"agree": 6, "disagree": 0}, "on_each_pair's_order": {"agree": 14, "disagree": 1}}, "PBEsol against r²SCAN": {"on_each_member's_sign": {"agree": 6, "disagree": 0}, "on_each_pair's_order": {"agree": 14, "disagree": 0, "too_close_to_tell": 1}, "mean_difference": -0.0877, "mean_absolute_difference_as_percent_of_the_mean_size": 7.5, "mean_absolute_difference_in_changes_between_members_as_percent_of_their_mean_size": 18.2}, "LAK against r²SCAN": {"on_each_member's_sign": {"agree": 6, "disagree": 0}, "on_each_pair's_order": {"agree": 14, "disagree": 0, "too_close_to_tell": 1}, "mean_difference": 0.14, "mean_absolute_difference_as_percent_of_the_mean_size": 12.0, "mean_absolute_difference_in_changes_between_members_as_percent_of_their_mean_size": 18.1}, "PBEsol+SOC against r²SCAN": {"on_each_member's_sign": {"agree": 5, "disagree": 0}, "on_each_pair's_order": {"agree": 10, "disagree": 0}, "mean_difference": -0.0706, "mean_absolute_difference_as_percent_of_the_mean_size": 6.1, "mean_absolute_difference_in_changes_between_members_as_percent_of_their_mean_size": 13.4}}}]}